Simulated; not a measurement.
{"formula": "Cs2Fe(SO4)2·2H2O", "space_group": "P-1", "property": "effective masses", "method": {"name": "r²SCAN+U without spin–orbit coupling or phonons, as the bare bands' conductivity masses, averaged over each edge's carriers at 300 K", "program": "The DFT code and BoltzTraP2 26.3.1"}, "notes": ["A carrier's mass is the harmonic mean over directions.", "The distance to the next band is the least at one k-point, among the states within 0.1 eV of the edge.", "The moments are held in their order, which a real crystal may have lost at 300 K. Another order, even of nearly the same energy, can halve or double a heavy mass.", "Values are capped at 50 mₑ. A heavier mass is only rough, and the interpolation's noise can make it far too light.", "These masses can depend strongly on the U, and with the same U two codes differed by a quarter in one of our tests. Real carriers in such a crystal may hop as small polarons, which are left out.", "The remaining notes are on the crystal's structure and ground state.", "In our tests on oxides, the gap in r²SCAN with a U missed measured ones by 0.5 eV on average, and was about as often too wide as too narrow.", "r²SCAN+U can choose the wrong magnetic order, or give one to a crystal that really has none."], "caution": "Some of these results are doubtful; see the notes after them.", "values": {"electron_mass_mₑ": "over 50", "electron_masses_by_direction_mₑ": {"at 10° from a": "over 50", "at 17° from the normal to the ab plane": "over 50", "at 21° from [01−1]": "over 50"}, "electron_density_of_states_mass_mₑ": 25, "effective_density_of_conduction_states_at_300_K_per_cm3": 3.1e+21, "distance_to_the_next_conduction_band_of_its_spin_eV": 0.05, "hole_mass_mₑ": "over 50", "hole_masses_by_direction_mₑ": {"at 4° from [1−1−1]": "over 50", "at 27° from the normal to the bc plane": "over 50", "at 13° from [01−1]": "over 50"}, "hole_density_of_states_mass_mₑ": 26, "effective_density_of_valence_states_at_300_K_per_cm3": 3.3e+21, "distance_to_the_next_valence_band_of_its_spin_eV": 1.26}, "structure": {"cell": {"a": 5.345, "b": 7.414, "c": 8.068, "alpha": 117.79, "beta": 90.37, "gamma": 108.04}, "sites": [["Cs", "2i", 0.3125, 0.6996, 0.2549], ["Fe", "1a", 0, 0, 0], ["H", "2i", 0.1447, 0.9003, 0.681], ["H", "2i", 0.1605, 0.1655, 0.3742], ["S", "2i", 0.3586, 0.6922, 0.7836], ["O", "2i", 0.0033, 0.0436, 0.288], ["O", "2i", 0.1532, 0.7486, 0.9053], ["O", "2i", 0.2562, 0.4567, 0.6522], ["O", "2i", 0.3933, 0.2481, 0.088], ["O", "2i", 0.412, 0.8181, 0.6811]], "relaxed_in": "r²SCAN+U (U = 2.5 eV on Fe)", "starting_structure": "a calculated one from the Open Quantum Materials Database"}, "ground_state": {"method": "r²SCAN+U", "program": "dft", "energy_above_hull_meV_per_atom": 3, "magnetic_order": "antiferromagnetic"}, "notes_on_the_results": {"notes": ["Electrons: 570 mₑ at 10° from a, 2100 at 17° from the normal to the ab plane and 3500 at 21° from [01−1], with a harmonic mean of 1200. Their density-of-states mass, with all bands and valleys, is 25.0 mₑ. At the edge's own wavevector, the next band of its spin lies 0.06 eV higher. Among the states within 0.1 eV of the edge, that vertical distance falls to about 0.05 eV.", "Holes: 1400 mₑ at 4° from [1−1−1], 2600 at 27° from the normal to the bc plane and 50000 at 13° from [01−1], with a harmonic mean of 2700. Their density-of-states mass, with all bands and valleys, is 25.8 mₑ. At the edge's own wavevector, the next band of its spin lies 1.28 eV lower. Among the states within 0.1 eV of the edge, that vertical distance falls to about 1.26 eV.", "The magnetic cell is twice as large as the crystal's primitive cell. That folds the bands, so the next band can be the same one, brought from another wavevector.", "The remaining notes are on the crystal's structure and ground state.", "Started from a learned potential's guess instead, DFT relaxes the crystal into another form, with space group C2/m and 14.51 Å³ per atom, which is 7 meV per atom lower, and which the energy above the hull doesn't count."], "on_the_method": {"known_error": "We have no test on magnets or on bands as narrow as its electrons' and holes', whose masses depend strongly on the functional and the U, and whose real carriers often hop as small polarons."}}, "run_times": {"this_property": ["r²SCAN+U single point with band energies, 4 runs (38 atoms, 96 k-points, spin-polarised): from 1.7 min (bands at 39 k-points) to 3.1 min (bands at 320 k-points) on 16 vCPUs (Intel Xeon), summing to 9.7 min.", "BoltzTraP2, band interpolation and Boltzmann transport (38 atoms, 8 bands, 68 irreducible k-points): 3 s on 4 vCPUs (AMD EPYC).", "Together these used 2.6 vCPU-hours."]}}